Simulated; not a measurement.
{"formula": "La3Ag2In7", "space_group": "R-3m", "property": "Bader charges", "method": {"name": "r²SCAN, with Bader's analysis of the density", "program": "our DFT code", "known_error": "In our tests on over 100 crystals, our DFT code's and VASP's mean charges of an element differed by 0.01 e in the median, and by about 0.3 e at most, in perchlorates, where our DFT code's match a calculation with all the electrons."}, "notes": ["Sites are numbered by element in the order of the structure's list, and are given only where an element's atoms differ by 0.05 e or more.", "A Bader charge is not an oxidation state: in a salt it's usually smaller, and in an alloy it also counts how the atoms share the space.", "Our own script averages the atoms' charges, and gives any maximum of the density on a bond between two like atoms of a non-metal or metalloid to those atoms.", "Electrons between the atoms, as in an electride, count as an atom's unless the density has a maximum there."], "structure": {"cell": {"a": 6.106, "c": 28.403}, "sites": [["La", "3a", 0, 0, 0], ["La", "6c", 0, 0, 0.1414], ["Ag", "6c", 0, 0, 0.3363], ["In", "3b", 0, 0, 0.5], ["In", "18h", 0.1621, 0.8379, 0.2531]], "relaxed_in": "r²SCAN", "starting_structure": "a calculated one from the Alexandria database"}, "values": {"mean_charges_e": {"La": 1.28, "Ag": -0.57, "In": -0.38}, "charges_of_unlike_sites_e": {"La1": 1.43, "La2": 1.2, "In1": -0.45, "In2": -0.37}, "mean_basin_volumes_Å3": {"La": 26.2, "Ag": 22.7, "In": 25.9}}, "ground_state": {"method": "r²SCAN", "program": "our DFT code", "energy_above_hull_meV_per_atom": 32, "magnetic_order": "none"}, "run_times": {"this_property": ["Our DFT code, r²SCAN single point with Bader charges (12 atoms, 320 k-points): 44 s on 4 vCPUs (Intel Xeon)."]}}